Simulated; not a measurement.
{"formula": "Ba3NdRu2O9", "space_group": "P6_3/mmc", "property": "relaxed structure and formation energy", "method": {"name": "r²SCAN", "program": "our DFT code", "known_error": "On compounds of trivalent lanthanides with 4f in the core in our tests, it missed measured volumes by 1.5% and five formation enthalpies by 0.1 eV per atom on average. Its competing phases and elements may have used any of our builds. Put on one zero, their energies agreed within 0.13 meV per atom in nine of ten, but about one magnetic run in fifty ended in another state."}, "notes": ["A learned potential took the relaxation's first steps, and DFT finished it. No distortion of lower symmetry was looked for, except any that an order of spins or orbitals brings, so the crystal may be unstable against one.", "The hull is built from a list of measured and predicted phases of these elements, in the same method. Most of those were relaxed by a learned potential and then loosely by DFT, which in a few left the potential's cell as it was.", "A label such as Ba1 counts that element's sites, in the structure's order.", "The formation energy is relative to bcc Ba, double hcp Nd, hcp Ru and O₂ molecules.", "Nd is calculated as trivalent, with its 4f electrons held in the core, so their moment and levels are left out. Its PAW file is pslibrary's, regenerated with an added f projector that was set by agreement with VASP.", "Holding 4f in the core leaves false steps in formation energy from one lanthanide to the next. In our tests against measurement, and relative to La₂O₃, the sesquioxides in plain r²SCAN are bound too weakly by 0.4 eV for each Pr, 0.25 for Nd and 0.1 for Sm, and too strongly by up to 0.1 for Tb to Er and 0.2 for Tm. Gd's and Lu's, with 4f in the valence, are 0.15 and 0.2 too weak on that scale. The steps are smaller in alloys. The energy above the hull mostly cancels these steps. A frozen 4f shell overstates the lanthanides' contraction. In our r²SCAN tests against measured cells, insulators' volumes were typically 2% too large with Pr or Nd and 1 to 2% too small with Dy to Tm, against 0.5% too large with Y, La or Lu.", "Its gap is called direct or indirect in the zone of the magnetic cell, which is twice as large as the crystal's primitive cell and folds its bands.", "The calculation leaves out spin–orbit coupling, which is strong on Ru, and can change or remove the moments, and with them the order and any gap.", "r²SCAN can choose the wrong magnetic order, or give one to a crystal that really has none."], "caution": "Some of these results are doubtful; see the notes after them.", "values": {"formation_energy_eV_per_atom": -2.449, "energy_above_hull_meV_per_atom": 0, "band_gap_eV": 0.6, "gap_is_direct": true, "least_direct_gap_eV": 0.6, "density_g_per_cm3": 6.55, "volume_Å3_per_atom": 15.24, "magnetic_order_without_4f_moments": "antiferromagnetic", "kind_of_order_is_decided_in_this_method": true, "net_moment_without_4f_moments_μB_per_formula_unit": 0.0, "dimensions_of_bonding": 3, "is_polar": false, "nearest_neighbours_Å": {"Ru–O": 1.92, "Nd–O": 2.3, "Ba–O": 2.8}, "neighbours": {"Ba1": "12 O (6 at 2.96 and 6 at 2.98 Å) [BaO₁₂ anticuboctahedron]", "Ba2": "12 O (3 at 2.80, 6 at 2.99 and 3 at 3.40 Å) [BaO₁₂ cuboctahedron]", "Nd": "6 O at 2.30 Å [NdO₆ octahedron, angles 87 to 93°]", "Ru": "6 O (3 at 1.92 and 3 at 2.06 Å) and 1 Ru at 2.56 Å [RuO₆ octahedron, angles 85 to 93°]", "O1": "2 Ru at 2.06 Å (77° apart) and 4 Ba (2 at 2.80 and 2 at 2.98 Å)", "O2": "1 Ru at 1.92 Å, 1 Nd at 2.30 Å and 4 Ba (1 at 2.96, 2 at 2.99 and 1 at 3.40 Å)"}, "shortest_distances_of_other_pairs_Å": {"Ba–Ru": 3.54, "Ba–Nd": 3.72}, "lowest_mixture_of_other_formulas": [{"formula": "Ba2NdRuO6", "space_group": "C2/m", "share_of_atoms": 0.667, "formation_energy_eV_per_atom": -2.649, "structure_is_from": "the Materials Project"}, {"formula": "BaRuO3", "space_group": "P6_3/mmc", "share_of_atoms": 0.333, "formation_energy_eV_per_atom": -2.047, "structure_is_from": "the Materials Project"}], "energy_above_that_mixture_meV_per_atom": -1}, "measured": ["Measured at an unlisted temperature: a = 5.924 Å and c = 14.764 Å (Doi et al., Journal of Solid State Chemistry 161, 113, 2001; COD 1525915). The relaxed volume is 1.9% larger. In the measured cell, the relaxed fractional coordinates put every atom within 0.11 Å of its measured place.", "Measured: volume 14.96 Å³/atom (diffraction)."], "structure": {"cell": {"a": 5.954, "c": 14.896}, "sites": [["Ba", "2b", 0, 0, 0.25], ["Ba", "4f", "1/3", "2/3", 0.1075], ["Nd", "2a", 0, 0, 0], ["Ru", "4f", "1/3", "2/3", 0.6642], ["O", "6h", 0.5106, 0.0212, 0.25], ["O", "12k", 0.1775, 0.355, 0.594]], "relaxed_in": "r²SCAN", "before_relaxation": {"source": "a measured one from the Crystallography Open Database", "space_group": "P6_3/mmc", "cell": {"a": 5.924, "c": 14.764}, "sites": [["Ba", "2b", 0, 0, 0.25], ["Ba", "4f", "1/3", "2/3", 0.1002], ["Nd", "2a", 0, 0, 0], ["Ru", "4f", "1/3", "2/3", 0.6645], ["O", "6h", 0.5119, 0.0238, 0.25], ["O", "12k", 0.1787, 0.3574, 0.5922]]}}, "notes_on_the_results": {"notes": ["Through its 12 O, Ba1 shares faces with 6 Ba, 2 Nd and 6 Ru, and corners with 12 Ba. Through its 12 O, Ba2 shares faces with 7 Ba, 3 Nd and 4 Ru, and corners with 9 Ba and 3 Ru. Through its 6 O, Nd shares faces with 8 Ba, and corners with 6 Ru. Through its 6 O, Ru shares faces with 7 Ba and 1 Ru, and corners with 3 Ba and 3 Nd.", "Another structure of this formula, a measured one (COD 1525916) in space group C2/c, is level with the crystal, and has nearly the same volume.", "The relaxed crystal is itself among the listed phases, one from the Materials Project, and the Materials Project or the COD lists a sample in its space group.", "Without a U, the gap in r²SCAN of a compound with moments on an open d shell can be several times too narrow."]}, "run_times": {"relaxation_and_ground_state": ["The learned potential PET-OMat, first guess at the structure, which DFT may not use (30 atoms): 11 s on 4 vCPUs (AMD EPYC).", "Our DFT code, r²SCAN single point, 5 runs (30 atoms): from 17 s (50 k-points, light settings) to 55 s (50 k-points, spin-polarised, light settings) on 4 vCPUs (AMD EPYC), summing to 2.8 min.", "Our DFT code, r²SCAN single point, 11 runs (spin-polarised): from 13 s (30 atoms, 50 k-points, light settings) to 64 s (60 atoms, 36 k-points, light settings) on 16 vCPUs (AMD EPYC), summing to 6.4 min.", "Our DFT code, r²SCAN relaxation, 2 runs (spin-polarised): 30 s (30 atoms, 50 k-points, 7 steps) and 2.2 min (60 atoms, 72 k-points, 5 steps) on 16 vCPUs (AMD EPYC).", "Our DFT code, r²SCAN single point with band energies, 2 runs (60 atoms, 72 k-points, spin-polarised): 67 s (bands at 8 k-points) and 2.7 min (bands at 52 k-points) on 16 vCPUs (AMD EPYC).", "Together these used 3.7 vCPU-hours."]}}